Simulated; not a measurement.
{"subject": "Diffusion of Cl in place of Ni, with one Ni vacancy, along the coincidence interface of Pnma NiSi(010) with two sheets of graphene", "series": ["Vacancies, alone or with a guest, diffusing along the coincidence interface of Pnma NiSi(010) with two sheets of graphene, in which the moving element changes", "Diffusion of Cl in place of Ni, with one Ni vacancy, along interfaces of NiSi (MnP type), in which the liner or cap changes"], "method": "Plane-wave PAW r²SCAN+rVV10, at a cutoff of 480 eV, with no spin–orbit coupling, zero-point energy, tunnelling or entropy. The periodic cell has 214 sites and one defect, 7.5 Å from its images. Its size is fixed, as are the atoms at its second interface, 15.1 Å away through the NiSi and 6.9 Å on the other side. The sheets were kept from sliding as a whole. The perfect crystal's cell has 96 sites, and meshes that are about as dense. A learned potential proposed the defect's forms and the hops between them, some of several atoms at once, from 4.5 Å into the NiSi, where heights are negative, to 1.0 Å beyond the interface. The guest wasn't tried on the sites of the C or inside that, where it may lie lower. An optimiser of ours then relaxed on r²SCAN+rVV10's forces the forms that might be lowest, and the forms and saddles of the lowest routes, aiming at 0.03 eV/Å, on 3 k-points and with a Gaussian smearing of 0.25 eV. Those runs had no spin. It passed by those of the host's hops that the potential, corrected by the case's DFT results, put about 0.3 eV or more under their route's top. For some lesser hop it found only a path that stays under the route's top, and no saddle. Hops in which atoms pass from site to site in a ring round the cell, or that take an antisite about half its width from the rest of the defect, were left out. Each relaxed hop was traced from end to end, in steps that move no atom by more than about 1 Å, so a short one may have no points but its ends and its top. No frequencies were calculated. Each energy is a single point on 24 k-points, with a search for lower electronic states, extrapolated from a smearing of 0.15 eV. There the program solves a few k-points and interpolates to the rest, and the search's trials take a coarser mesh. The other methods are such single points on r²SCAN+rVV10's deciding structures, on 24 k-points, scaled to their own volume of NiSi: rev-vdW-DF2 (390 eV, lengths × 1.009) and RPBE+D4 (390 eV, lengths × 0.9953). Lengths, charges and moments are r²SCAN+rVV10's. A route is a chain of hops that carries Cl on without end, at least partly along the named direction, and its migration barrier is its highest point over that defect's lowest form. A guest and its vacancy or extra atom travel together, within about half the cell's width, so routes on which they part are left out. Of the host's atoms only Ni was sent from site to site, so forms and routes with antisites weren't sought, though any that turned up count. They could raise or lower the barrier. Each migration barrier counts from the lowest state in its own cell, so where the interface binds the mover it can have a higher one than the crystal and still carry more.", "known_errors": "In random cases without a gap, a second search, twice as hard and on another potential, changed the easiest direction's value by 0.03 eV on average (2% of the mean value), and by over 0.1 eV in 4 of 32, and the other direction's by 0.02 eV on average (1% of the mean value), and by over 0.1 eV in 3 of 32. In tests, mostly of metals' grain boundaries, a new search in a cell of about twice the area changed the easiest direction's value by 0.15 eV on average (8% of the mean value), and by over 0.1 eV in 7 of 12, and the other direction's by 0.13 eV on average (6% of the mean value), and by over 0.1 eV in 3 of 11. One ordered boundary or interface at 0 K isn't a real one, which is more disordered and has many routes. ", "lab_check": "This sort missed its lab check, of activation energies along wires' interfaces. Differences between liners or caps were off by 0.39 eV, or 128% of their measured size. Real liners and caps are often amorphous, and ours are crystals.", "clean_interface": {"method": "r²SCAN+rVV10", "surface_cells_of_wire_and_partner": [4, 21], "angle_between_their_shortest_lattice_vectors_deg": 12.6, "wire_strain_percent": 0, "partner_principal_strains_percent": [2.4, 1.0], "wire_thickness_A": 15.1, "partner_thickness_A": 6.9, "wire_atoms_in_a_full_layer": 16, "wire_atoms_added_at_the_interface": 2, "wires_outer_layers": [{"atoms": 18, "spacing_from_the_partners_first_layer_A": 3.51}], "pairs_across_the_interface": {"Ni-C": {"shortest_A": 3.1}, "Si-C": {"shortest_A": 3.19}}, "work_of_separation_J_m2": 0.41, "parted_face": "The faces keep the interface's own arrangement or number of atoms, so they aren't both perfect.", "work_of_adhesion_against_a_perfect_face_J_m2": 0.42, "work_of_parting_one_layer_within_the_wire_J_m2": 3.27, "found_by": "learned potentials' searches over translations and the number of the wire's formula units, with the lowest forms relaxed in r²SCAN+rVV10. The orientation and termination were chosen, and the interface was kept sharp."}, "doubts": ["Some of these results are doubtful; see the notes after them."], "in_the_perfect_crystal": [{"defect": "Cl in place of Ni, with one Ni vacancy", "searched": {"PET-MAD": {"starts": 44, "forms": 24, "paths": 82}, "r²SCAN+rVV10": {"forms": 4, "paths": 3, "further_tops_looked_at": 2}}, "forms": [{"form": "A", "Cl": {"neighbours_A": {"Si": [2.24, 2.24, 2.37]}, "next_atom_beyond_those_A": 3.04, "Voronoi_volume_A3": 16.9, "from_the_nearest_Ni_site_A": 1.23, "Bader_charge_e": -0.99}, "emptiest_Ni_site_before_it_was_emptied": {"neighbours_A": {"Si": [2.26, 2.3, 2.3, 2.36, 2.38, 2.38], "Ni": [2.64, 2.64, 2.68, 2.68]}, "next_atom_beyond_those_A": 3.34, "Voronoi_volume_A3": 11.4}, "nearest_atom_to_that_site_now_A": 1.41, "Cl_to_that_A": 1.41, "over_the_lowest_form_eV": {"r²SCAN+rVV10": 0.0}}, {"form": "B", "Cl": {"neighbours_A": {"Si": [2.12, 2.36, 2.53], "Ni": [2.24]}, "next_atom_beyond_those_A": 2.86, "Voronoi_volume_A3": 15.4, "from_the_nearest_Ni_site_A": 1.4, "Bader_charge_e": -0.92}, "emptiest_Ni_site_before_it_was_emptied": {"neighbours_A": {"Si": [2.26, 2.3, 2.3, 2.36, 2.38, 2.38], "Ni": [2.64, 2.64, 2.68, 2.68]}, "next_atom_beyond_those_A": 3.34, "Voronoi_volume_A3": 11.4}, "nearest_atom_to_that_site_now_A": 1.57, "Cl_to_that_A": 1.57, "over_the_lowest_form_eV": {"r²SCAN+rVV10": 0.49}}, {"form": "C", "Cl": {"neighbours_A": {"Si": [2.17, 2.18], "Ni": [2.18]}, "next_atom_beyond_those_A": 2.65, "Voronoi_volume_A3": 15.4, "from_the_nearest_Ni_site_A": 1.39, "Bader_charge_e": -0.98}, "emptiest_Ni_site_before_it_was_emptied": {"neighbours_A": {"Si": [2.26, 2.3, 2.3, 2.36, 2.38, 2.38], "Ni": [2.64, 2.64, 2.68, 2.68]}, "next_atom_beyond_those_A": 3.34, "Voronoi_volume_A3": 11.4}, "nearest_atom_to_that_site_now_A": 1.96, "Cl_to_that_A": 1.96, "host_atoms_well_off_their_sites": 1, "over_the_lowest_form_eV": {"r²SCAN+rVV10": 1.11}}, {"form": "D", "Cl": {"neighbours_A": {"Si": [2.17, 2.28, 2.58, 2.78], "Ni": [2.29]}, "next_atom_beyond_those_A": 3.23, "Voronoi_volume_A3": 16.0, "from_the_nearest_Ni_site_A": 1.58, "Bader_charge_e": -0.92}, "emptiest_Ni_site_before_it_was_emptied": {"neighbours_A": {"Si": [2.26, 2.3, 2.3, 2.36, 2.38, 2.38], "Ni": [2.64, 2.64, 2.68, 2.68]}, "next_atom_beyond_those_A": 3.34, "Voronoi_volume_A3": 11.4}, "nearest_atom_to_that_site_now_A": 1.86, "Cl_to_that_A": 1.9, "host_atoms_well_off_their_sites": 1, "over_the_lowest_form_eV": {"r²SCAN+rVV10": 1.97}}], "main_hops": [{"hop": 1, "between_forms": ["B", "B"], "atoms_that_move_A": [["Cl", 1.28]], "Cl_at_the_top": {"neighbours_A": {"Si": [2.23, 2.23]}, "next_atom_beyond_those_A": 2.63, "Voronoi_volume_A3": 15.2, "Bader_charge_e": -0.91}, "top_over_its_two_ends_eV": {"r²SCAN+rVV10": [0.48, 0.48]}, "top_over_the_lowest_form_eV": {"r²SCAN+rVV10": 0.98}}, {"hop": 2, "between_forms": ["D", "B"], "atoms_that_move_A": [["Ni", 1.98]], "Ni_at_the_top": {"neighbours_A": {"Cl": [2.14], "Si": [2.19, 2.27, 2.37, 2.42], "Ni": [2.36, 2.55]}, "next_atom_beyond_those_A": 2.89, "Voronoi_volume_A3": 11.9, "Bader_charge_e": -0.23}, "top_over_its_two_ends_eV": {"r²SCAN+rVV10": [0.25, 1.73]}, "top_over_the_lowest_form_eV": {"r²SCAN+rVV10": 2.22}}, {"hop": 3, "between_forms": ["C", "D"], "atoms_that_move_A": [["Ni", 2.39], ["Si", 0.86]], "Ni_at_the_top": {"neighbours_A": {"Cl": [2.12], "Si": [2.13, 2.26, 2.31, 2.59], "Ni": [2.43, 2.58]}, "next_atom_beyond_those_A": 3.06, "Voronoi_volume_A3": 12.6, "Bader_charge_e": -0.35}, "top_over_its_two_ends_eV": {"r²SCAN+rVV10": [1.2, 0.34]}, "top_over_the_lowest_form_eV": {"r²SCAN+rVV10": 2.31}}], "lowest_route_in_any_direction": {"hops_in_a_repeat": 12, "repeat_A": 3.34, "highest_hop": 3, "migration_barrier_eV": {"r²SCAN+rVV10": 2.31, "rev-vdW-DF2": 2.12}}}], "at_the_interface": [{"defect": "Cl in place of Ni, with one Ni vacancy", "searched": {"PET-MAD": {"starts": 200, "forms": 357, "paths": 360}, "r²SCAN+rVV10": {"forms": 19, "paths": 8, "further_tops_looked_at": 5}}, "forms": [{"form": "A", "Cl": {"height_A": -1.07, "neighbours_A": {"Si": [2.16], "Ni": [2.47]}, "next_atom_beyond_those_A": 3.05, "Voronoi_volume_A3": 24.4, "from_the_nearest_Ni_site_A": 1.55, "Bader_charge_e": -0.74}, "emptiest_Ni_site_before_it_was_emptied": {"height_A": -1.92, "neighbours_A": {"Si": [2.23, 2.23, 2.25, 2.27], "Ni": [2.6, 2.61, 2.77]}, "next_atom_beyond_those_A": 3.18, "Voronoi_volume_A3": 16.3}, "nearest_atom_to_that_site_now_A": 1.97, "Cl_to_that_A": 2.12, "host_atoms_well_off_their_sites": 1, "over_the_lowest_form_eV": {"r²SCAN+rVV10": 0.0}}, {"form": "B", "Cl": {"height_A": -0.96, "neighbours_A": {"Si": [2.15]}, "next_atom_beyond_those_A": 2.92, "Voronoi_volume_A3": 24.9, "from_the_nearest_Ni_site_A": 1.81, "Bader_charge_e": -0.78}, "emptiest_Ni_site_before_it_was_emptied": {"height_A": -1.89, "neighbours_A": {"Si": [2.21, 2.23, 2.25, 2.31], "Ni": [2.4, 2.61, 2.63, 2.73]}, "next_atom_beyond_those_A": 3.24, "Voronoi_volume_A3": 14.1}, "nearest_atom_to_that_site_now_A": 1.99, "Cl_to_that_A": 2.18, "host_atoms_well_off_their_sites": 1, "over_the_lowest_form_eV": {"r²SCAN+rVV10": 0.77}}, {"form": "C", "Cl": {"height_A": -0.89, "neighbours_A": {"Si": [2.1]}, "next_atom_beyond_those_A": 2.87, "Voronoi_volume_A3": 25.9, "from_the_nearest_Ni_site_A": 1.85, "Bader_charge_e": -0.79}, "emptiest_Ni_site_before_it_was_emptied": {"height_A": -1.89, "neighbours_A": {"Si": [2.21, 2.23, 2.25, 2.31], "Ni": [2.4, 2.61, 2.63, 2.73]}, "next_atom_beyond_those_A": 3.24, "Voronoi_volume_A3": 14.1}, "nearest_atom_to_that_site_now_A": 1.79, "Cl_to_that_A": 2.31, "host_atoms_well_off_their_sites": 3, "over_the_lowest_form_eV": {"r²SCAN+rVV10": 1.04}}, {"form": "D", "Cl": {"height_A": -1.38, "neighbours_A": {"Si": [2.26, 2.58]}, "next_atom_beyond_those_A": 3.19, "Voronoi_volume_A3": 24.7, "from_the_nearest_Ni_site_A": 1.15, "Bader_charge_e": -0.75}, "emptiest_Ni_site_before_it_was_emptied": {"height_A": -1.92, "neighbours_A": {"Si": [2.23, 2.23, 2.25, 2.27], "Ni": [2.6, 2.61, 2.77]}, "next_atom_beyond_those_A": 3.18, "Voronoi_volume_A3": 16.3}, "nearest_atom_to_that_site_now_A": 1.81, "Cl_to_that_A": 1.86, "host_atoms_well_off_their_sites": 4, "over_the_lowest_form_eV": {"r²SCAN+rVV10": 1.22}}], "main_hops": [{"hop": 1, "between_forms": ["D", "C"], "atoms_that_move_A": [["Cl", 1.96], ["Si", 1.01], ["Si", 0.85]], "Cl_at_the_top": {"height_A": -1.26, "neighbours_A": {"Si": [2.43, 2.63]}, "next_atom_beyond_those_A": 3.1, "Voronoi_volume_A3": 24.9, "Bader_charge_e": -0.67}, "top_over_its_two_ends_eV": {"r²SCAN+rVV10": [0.43, 0.61]}, "top_over_the_lowest_form_eV": {"r²SCAN+rVV10": 1.65}}, {"hop": 2, "between_forms": ["D", "one that isn't listed"], "atoms_that_move_A": [["Ni", 1.81], ["Si", 1.03], ["Si", 0.91], ["Ni", 0.89], ["Si", 0.86], ["Cl", 0.86]], "Cl_at_the_top": {"height_A": -0.85, "neighbours_A": {"Si": [2.19]}, "next_atom_beyond_those_A": 2.85, "Voronoi_volume_A3": 24.6, "Bader_charge_e": -0.73}, "top_over_the_lowest_form_eV": {"r²SCAN+rVV10": 1.67}}, {"hop": 3, "between_forms": ["C", "B"], "atoms_that_move_A": [["Ni", 1.76], ["Ni", 1.6]], "Ni_at_the_top": {"height_A": -3.2, "neighbours_A": {"Si": [2.19, 2.32, 2.32, 2.54], "Ni": [2.44, 2.45, 2.66]}, "next_atom_beyond_those_A": 3.02, "Voronoi_volume_A3": 14.1, "Bader_charge_e": -0.25}, "top_over_its_two_ends_eV": {"r²SCAN+rVV10": [0.7, 0.97]}, "top_over_the_lowest_form_eV": {"r²SCAN+rVV10": 1.74}}], "lowest_route_along_[100]": {"highest_hop": 3, "migration_barrier_eV": {"r²SCAN+rVV10": 1.74, "rev-vdW-DF2": 1.53, "RPBE+D4": 1.68}}, "lowest_route_along_[00-1]": {"highest_hop": 3, "migration_barrier_eV": {"r²SCAN+rVV10": 1.74, "rev-vdW-DF2": 1.53, "RPBE+D4": 1.68}}}], "result": {"in the perfect crystal": {"migration_barrier_eV": {"r²SCAN+rVV10": 2.31, "rev-vdW-DF2": 2.12}}, "along [100]": {"migration_barrier_eV": {"r²SCAN+rVV10": 1.74, "rev-vdW-DF2": 1.53, "RPBE+D4": 1.68}}, "along [00-1]": {"migration_barrier_eV": {"r²SCAN+rVV10": 1.74, "rev-vdW-DF2": 1.53, "RPBE+D4": 1.68}}, "segregation_energy_eV_negative_if_bound": {"r²SCAN+rVV10": -5.76, "rev-vdW-DF2": -5.14, "RPBE+D4": -5.98}, "easiest_top_over_the_lowest_state_in_the_perfect_crystal_eV": {"r²SCAN+rVV10": -4.02, "rev-vdW-DF2": -3.61, "RPBE+D4": -4.3}, "easiest_direction_less_the_perfect_crystal_eV": {"r²SCAN+rVV10": -0.57, "rev-vdW-DF2": -0.58}, "with_the_segregation_energy_counted": {"about": "That difference plus the segregation energy is the change in the activation energy of the flux that this defect carries, while it's dilute and in equilibrium with the perfect crystal. A strongly bound one soon fills its sites, and then gains less. Another defect may carry more.", "easiest_direction_less_the_perfect_crystal_eV": {"r²SCAN+rVV10": -6.33, "rev-vdW-DF2": -5.72, "RPBE+D4": -6.31}, "agreement": "The methods agree on the sign. In r²SCAN+rVV10, rev-vdW-DF2 and RPBE+D4 that flux has a lower activation energy along the interface. They span 0.61 eV, or 10% of the largest."}, "log10_rates": {"about": "The common logarithm of (kT/h) exp(−E/kT), per second, with that migration barrier as E. The prefactor is assumed, and entropies and correlation are left out, so it may be off by a few powers of ten. It's for a defect that is already there.", "at_100_C": {"easiest direction": {"r²SCAN+rVV10": -10.6, "rev-vdW-DF2": -7.8, "RPBE+D4": -9.8, "spread": 2.8}, "perfect crystal": {"r²SCAN+rVV10": -18.3, "rev-vdW-DF2": -15.7, "RPBE+D4": -14.3, "spread": 4.0}}, "at_400_C": {"easiest direction": {"r²SCAN+rVV10": 0.1, "rev-vdW-DF2": 1.7, "RPBE+D4": 0.6, "spread": 1.6}, "perfect crystal": {"r²SCAN+rVV10": -4.1, "rev-vdW-DF2": -2.7, "RPBE+D4": -1.9, "spread": 2.2}}}}, "structures": {"of": "Cl in place of Ni, with one Ni vacancy, at the interface, relaxed in r²SCAN+rVV10", "cell_A": [[5.0979, 5.5565, 0.0], [-10.1958, 11.1131, 0.0], [0.3987, -1.5391, 21.9629]], "interface_at_z_A": 10.98, "symbols": "Si Si Si Si Si Si Si Si C C C C C C C C C C C C C C C C C C C C C C C C C C C C C C C C C C C C C C C C C C Ni Ni Ni Ni Ni Ni Ni Ni Si Si Si Si Si Si Si Si Si Si Si Si Si Si Si Si Si Si Si Si Si Si Si Si Si Si Si Si Si Si Si Si Si Si Si Si Si Si Si Si Si Si Si Si Si Si Si Si Si Si Si Si Si Si Si Si C C C C C C C C C C C C C C C C C C C C C C C C C C C C C C C C C C C C C C C C C C Si Ni Ni Ni Ni Ni Ni Ni Ni Ni Ni Ni Ni Ni Ni Ni Ni Ni Ni Ni Ni Ni Ni Ni Ni Ni Ni Ni Ni Ni Ni Ni Ni Ni Ni Ni Ni Ni Ni Ni Ni Ni Ni Ni Ni Ni Ni Ni Ni Ni Ni Ni Ni Ni Ni Ni Cl", "lowest_form_A": [[-0.2, 5.09, 19.54], [2.36, 3.11, 19.54], [-5.3, 5.1, 19.55], [-2.74, 3.09, 19.54], [-5.31, 10.66, 19.54], [-2.75, 8.65, 19.55], [-0.19, -0.46, 19.53], [-7.85, 8.66, 19.53], [-3.02, 2.6, 16.07], [1.75, 6.74, 16.07], [2.8, 5.77, 16.07], [2.48, 4.36, 16.07], [3.53, 3.39, 16.07], [-6.99, 13.09, 16.07], [-1.08, 11.06, 16.11], [-1.4, 9.65, 16.11], [-0.35, 8.68, 16.1], [-0.68, 7.27, 16.09], [0.38, 6.3, 16.08], [0.05, 4.89, 16.07], [1.11, 3.92, 16.07], [0.78, 2.51, 16.07], [1.83, 1.54, 16.07], [-8.69, 11.24, 16.07], [-4.24, 13.97, 16.08], [-4.56, 12.56, 16.1], [-3.51, 11.59, 16.11], [-3.83, 10.18, 16.11], [-2.78, 9.21, 16.11], [-3.1, 7.8, 16.1], [-2.05, 6.83, 16.1], [-2.38, 5.42, 16.09], [-1.32, 4.45, 16.08], [-1.65, 3.04, 16.07], [-0.59, 2.06, 16.07], [-0.92, 0.66, 16.06], [0.14, -0.32, 16.07], [-5.29, 14.94, 16.07], [-5.94, 12.12, 16.08], [-6.26, 10.71, 16.09], [-5.21, 9.74, 16.11], [-5.53, 8.33, 16.11], [-4.48, 7.36, 16.11], [-4.8, 5.95, 16.1], [-3.75, 4.98, 16.09], [1.02, 9.12, 16.08], [-7.63, 10.27, 16.08], [-7.96, 8.86, 16.09], [-6.9, 7.89, 16.1], [-2.13, 12.03, 16.11], [0.62, 7.2, 19.62], [3.17, 6.53, 19.61], [-4.48, 7.21, 19.62], [-1.93, 6.53, 19.61], [-4.48, 12.77, 19.61], [-1.94, 12.1, 19.61], [0.63, 1.66, 19.6], [-7.03, 12.1, 19.61], [-0.93, 7.8, 21.14], [1.62, 5.94, 21.14], [-6.04, 7.81, 21.14], [-3.48, 5.94, 21.14], [-6.04, 13.36, 21.15], [-3.49, 11.51, 21.14], [-0.93, 2.23, 21.14], [1.61, 0.4, 21.15], [-0.62, 6.55, 0.84], [1.93, 4.72, 0.85], [-5.72, 6.57, 0.83], [-3.16, 4.69, 0.84], [-5.73, 12.14, 0.83], [-3.18, 10.25, 0.83], [-0.61, 1.01, 0.84], [-8.27, 10.28, 0.84], [-1.35, 9.34, 2.49], [1.21, 7.47, 2.51], [-6.46, 9.38, 2.5], [-3.91, 7.46, 2.48], [-6.45, 14.92, 2.52], [-3.91, 13.05, 2.5], [-1.35, 3.77, 2.52], [1.2, 1.94, 2.54], [-0.64, 6.55, 4.17], [1.94, 4.72, 4.19], [-5.73, 6.56, 4.13], [-3.16, 4.66, 4.16], [-5.71, 12.17, 4.16], [-3.18, 10.24, 4.12], [-0.59, 0.99, 4.23], [-8.3, 10.3, 4.2], [-1.39, 9.31, 5.78], [1.21, 7.49, 5.84], [-6.43, 9.4, 5.78], [-3.93, 7.43, 5.78], [3.8, 3.79, 5.91], [-3.85, 13.1, 5.81], [-1.37, 3.71, 5.93], [1.19, 1.96, 5.89], [-0.65, 6.55, 7.43], [1.91, 4.68, 7.39], [-5.87, 6.5, 7.38], [-3.28, 4.78, 7.58], [-5.6, 12.22, 7.48], [-3.14, 10.18, 7.36], [-0.68, 0.92, 7.79], [-8.2, 10.34, 7.51], [-2.28, 10.7, 9.64], [0.98, 7.43, 9.19], [-6.27, 9.41, 9.24], [-4.13, 7.28, 9.12], [1.9, 3.74, 9.59], [-3.6, 12.89, 9.1], [-1.5, 3.98, 9.15], [1.28, 1.53, 9.1], [2.1, 8.06, 12.74], [0.73, 7.61, 12.75], [2.83, 5.67, 12.75], [1.46, 5.23, 12.76], [3.56, 3.29, 12.8], [2.19, 2.85, 12.79], [-1.05, 10.97, 12.8], [-2.43, 10.52, 12.8], [-0.32, 8.58, 12.77], [-1.7, 8.14, 12.78], [0.4, 6.2, 12.75], [-0.97, 5.76, 12.75], [1.13, 3.82, 12.77], [-0.24, 3.38, 12.75], [1.86, 1.44, 12.78], [0.49, 1.0, 12.76], [-4.21, 13.88, 12.84], [-5.58, 13.43, 12.83], [-3.48, 11.5, 12.82], [-4.85, 11.05, 12.8], [-2.75, 9.11, 12.79], [-4.13, 8.67, 12.79], [-2.02, 6.73, 12.76], [-3.4, 6.29, 12.76], [-1.29, 4.35, 12.74], [-2.67, 3.91, 12.74], [-0.56, 1.97, 12.74], [-1.94, 1.53, 12.74], [0.16, -0.41, 12.79], [3.89, 4.7, 12.78], [-5.91, 12.02, 12.8], [-7.28, 11.58, 12.79], [-5.18, 9.64, 12.79], [-6.55, 9.2, 12.8], [-4.45, 7.26, 12.78], [-5.82, 6.82, 12.79], [-3.72, 4.88, 12.76], [0.0, 9.99, 12.77], [-7.61, 10.17, 12.8], [-8.98, 9.73, 12.82], [-6.88, 7.79, 12.8], [-3.16, 12.9, 12.82], [-1.19, 8.52, 9.37], [-1.82, 4.42, 21.16], [0.73, 3.76, 21.16], [-1.83, 9.98, 21.15], [-4.37, 3.76, 21.15], [-6.93, 9.99, 21.15], [-4.38, 9.33, 21.15], [3.28, 4.43, 21.15], [-9.47, 9.33, 21.15], [0.25, 8.74, 0.86], [-2.3, 2.5, 0.87], [-4.86, 8.76, 0.86], [-2.3, 8.06, 0.86], [-4.85, 14.33, 0.86], [-7.41, 8.08, 0.87], [0.25, 3.21, 0.88], [-7.41, 13.64, 0.88], [-2.22, 5.96, 2.5], [0.34, 5.28, 2.53], [-2.23, 11.53, 2.48], [-4.76, 5.28, 2.49], [-7.32, 11.56, 2.53], [-4.77, 10.87, 2.5], [2.9, 5.98, 2.53], [-9.86, 10.87, 2.52], [0.24, 8.73, 4.15], [-2.29, 2.5, 4.19], [-4.87, 8.75, 4.13], [-2.33, 8.04, 4.12], [-4.85, 14.35, 4.16], [-7.4, 8.1, 4.12], [0.25, 3.2, 4.19], [-7.4, 13.67, 4.2], [-2.25, 5.92, 5.81], [0.31, 5.27, 5.8], [-2.23, 11.52, 5.73], [-4.79, 5.25, 5.78], [-7.29, 11.58, 5.79], [-4.75, 10.89, 5.79], [2.89, 6.01, 5.86], [-9.86, 10.91, 5.98], [0.18, 8.75, 7.41], [-2.36, 2.53, 7.67], [-4.86, 8.69, 7.43], [-2.38, 8.03, 7.4], [-7.37, 8.19, 7.41], [0.23, 3.15, 7.58], [2.79, 2.52, 7.52], [-2.19, 6.18, 9.08], [0.26, 5.28, 9.07], [-6.41, 7.21, 9.53], [-5.1, 5.18, 8.99], [-7.05, 11.49, 9.0], [-4.53, 10.85, 8.95], [2.65, 5.91, 9.07], [0.34, -2.34, 7.45], [-4.81, 14.49, 9.91]], "top_of_the_easiest_route_A": [[-0.2, 5.09, 19.54], [2.36, 3.11, 19.54], [-5.3, 5.1, 19.55], [-2.74, 3.09, 19.54], [-5.31, 10.66, 19.54], [-2.75, 8.65, 19.55], [-0.19, -0.46, 19.53], [-7.85, 8.66, 19.53], [-3.02, 2.6, 16.07], [1.75, 6.74, 16.07], [2.8, 5.77, 16.07], [2.48, 4.36, 16.07], [3.53, 3.39, 16.07], [-6.99, 13.09, 16.07], [-1.08, 11.06, 16.11], [-1.4, 9.65, 16.11], [-0.35, 8.68, 16.1], [-0.68, 7.27, 16.09], [0.38, 6.3, 16.08], [0.05, 4.89, 16.07], [1.11, 3.92, 16.07], [0.78, 2.51, 16.07], [1.83, 1.54, 16.07], [-8.69, 11.24, 16.07], [-4.24, 13.97, 16.08], [-4.56, 12.56, 16.1], [-3.51, 11.59, 16.11], [-3.83, 10.18, 16.11], [-2.78, 9.21, 16.11], [-3.1, 7.8, 16.1], [-2.05, 6.83, 16.1], [-2.38, 5.42, 16.09], [-1.32, 4.45, 16.08], [-1.65, 3.04, 16.07], [-0.59, 2.06, 16.07], [-0.92, 0.66, 16.06], [0.14, -0.32, 16.07], [-5.29, 14.94, 16.07], [-5.94, 12.12, 16.08], [-6.26, 10.71, 16.09], [-5.21, 9.74, 16.11], [-5.53, 8.33, 16.11], [-4.48, 7.36, 16.11], [-4.8, 5.95, 16.1], [-3.75, 4.98, 16.09], [1.02, 9.12, 16.08], [-7.63, 10.27, 16.08], [-7.96, 8.86, 16.09], [-6.9, 7.89, 16.1], [-2.13, 12.03, 16.11], [0.62, 7.2, 19.62], [3.17, 6.53, 19.61], [-4.48, 7.21, 19.62], [-1.93, 6.53, 19.61], [-4.48, 12.77, 19.61], [-1.94, 12.1, 19.61], [0.63, 1.66, 19.6], [-7.03, 12.1, 19.61], [-0.94, 7.8, 21.14], [1.62, 5.94, 21.14], [-6.04, 7.8, 21.14], [-3.49, 5.94, 21.13], [-6.03, 13.36, 21.14], [-3.49, 11.51, 21.14], [-0.93, 2.24, 21.14], [1.62, 0.4, 21.14], [-0.62, 6.57, 0.83], [1.94, 4.7, 0.83], [-5.73, 6.56, 0.82], [-3.18, 4.7, 0.82], [-5.72, 12.13, 0.83], [-3.18, 10.26, 0.83], [-0.61, 1.02, 0.83], [-8.26, 10.27, 0.83], [-1.37, 9.35, 2.5], [1.19, 7.47, 2.49], [-6.44, 9.36, 2.5], [-3.93, 7.47, 2.49], [-6.43, 14.91, 2.51], [-3.91, 13.03, 2.51], [-1.35, 3.8, 2.49], [1.22, 1.93, 2.51], [-0.64, 6.57, 4.13], [1.95, 4.7, 4.14], [-5.73, 6.54, 4.16], [-3.17, 4.69, 4.14], [-5.68, 12.12, 4.21], [-3.22, 10.26, 4.17], [-0.6, 1.03, 4.14], [-8.26, 10.27, 4.16], [-1.36, 9.31, 5.79], [1.21, 7.49, 5.8], [-6.43, 9.35, 5.79], [-3.93, 7.44, 5.84], [3.82, 3.81, 5.82], [-3.91, 13.12, 5.9], [-1.39, 3.76, 5.82], [1.22, 1.95, 5.82], [-0.59, 6.48, 7.43], [1.92, 4.74, 7.39], [-5.85, 6.46, 7.4], [-3.21, 4.74, 7.55], [-6.17, 11.79, 7.74], [-3.06, 10.14, 7.42], [-0.65, 0.92, 7.5], [-8.19, 10.21, 7.46], [-2.12, 10.83, 9.57], [1.01, 7.38, 9.18], [-6.42, 9.62, 9.1], [-3.94, 7.27, 9.11], [3.46, 3.98, 9.48], [-3.42, 12.98, 9.34], [-1.45, 3.88, 9.18], [1.35, 2.96, 9.33], [2.1, 8.06, 12.77], [0.73, 7.61, 12.76], [2.83, 5.68, 12.81], [1.46, 5.23, 12.79], [3.56, 3.29, 12.84], [2.18, 2.85, 12.86], [-1.05, 10.97, 12.78], [-2.43, 10.52, 12.78], [-0.32, 8.59, 12.76], [-1.7, 8.14, 12.76], [0.4, 6.2, 12.77], [-0.97, 5.76, 12.76], [1.13, 3.82, 12.83], [-0.24, 3.38, 12.82], [1.86, 1.44, 12.91], [0.48, 1.0, 12.91], [-4.21, 13.88, 12.82], [-5.58, 13.44, 12.83], [-3.48, 11.5, 12.79], [-4.86, 11.06, 12.79], [-2.75, 9.11, 12.78], [-4.13, 8.67, 12.78], [-2.02, 6.73, 12.76], [-3.4, 6.29, 12.76], [-1.3, 4.35, 12.78], [-2.67, 3.91, 12.76], [-0.57, 1.97, 12.86], [-1.94, 1.53, 12.81], [0.16, -0.41, 12.87], [3.88, 4.7, 12.84], [-5.91, 12.03, 12.82], [-7.28, 11.58, 12.86], [-5.18, 9.64, 12.79], [-6.55, 9.2, 12.8], [-4.45, 7.26, 12.77], [-5.82, 6.82, 12.78], [-3.72, 4.88, 12.76], [0.0, 10.0, 12.76], [-7.61, 10.18, 12.83], [-8.98, 9.73, 12.84], [-6.88, 7.79, 12.79], [-3.16, 12.91, 12.8], [-1.11, 8.56, 9.38], [-1.82, 4.42, 21.15], [0.73, 3.76, 21.15], [-1.83, 9.98, 21.15], [-4.37, 3.76, 21.14], [-6.92, 9.99, 21.15], [-4.38, 9.32, 21.14], [3.29, 4.43, 21.15], [-9.47, 9.33, 21.14], [0.24, 8.76, 0.86], [-2.3, 2.51, 0.86], [-4.86, 8.76, 0.85], [-2.31, 8.06, 0.86], [-4.84, 14.32, 0.86], [-7.41, 8.07, 0.88], [0.26, 3.2, 0.87], [-7.39, 13.63, 0.87], [-2.23, 5.98, 2.48], [0.34, 5.3, 2.5], [-2.23, 11.52, 2.5], [-4.78, 5.28, 2.49], [-7.3, 11.54, 2.51], [-4.77, 10.86, 2.51], [2.9, 5.98, 2.49], [-9.85, 10.86, 2.48], [0.24, 8.75, 4.13], [-2.31, 2.52, 4.12], [-4.86, 8.74, 4.16], [-2.34, 8.06, 4.14], [-4.83, 14.31, 4.18], [-7.4, 8.07, 4.12], [0.25, 3.21, 4.14], [-7.37, 13.63, 4.16], [-2.23, 5.94, 5.8], [0.32, 5.27, 5.74], [-2.26, 11.51, 5.76], [-4.76, 5.25, 5.79], [-7.3, 11.57, 5.79], [-4.79, 10.93, 5.98], [2.88, 6.02, 5.76], [-9.84, 10.92, 5.78], [0.23, 8.72, 7.42], [-2.32, 2.54, 7.56], [-4.84, 8.69, 7.54], [-2.31, 8.0, 7.43], [-5.16, 15.13, 7.78], [-7.41, 8.09, 7.36], [0.22, 3.15, 7.4], [2.8, 2.61, 7.47], [-2.09, 6.07, 9.08], [0.38, 5.14, 9.06], [-6.21, 7.39, 9.45], [-4.96, 5.2, 9.0], [-4.49, 10.91, 8.94], [2.81, 6.04, 8.98], [-5.56, 13.24, 9.27], [1.01, 1.04, 10.1]]}, "notes_on_the_results": {"doubts": ["For Cl in place of Ni, with one Ni vacancy, at the interface: its route along [100] passes a form with an atom on another element's site, and such routes weren't sought systematically.", "For Cl in place of Ni, with one Ni vacancy, at the interface: its route along [00-1] passes a form with an atom on another element's site, and such routes weren't sought systematically.", "For Cl in place of Ni, with one Ni vacancy, in the perfect crystal: in RPBE+D4, the program warns that its dispersion energy at its highest point in any direction may not compare with other structures'.", "At the interface a lone Ni vacancy's lowest route passes through antisites in r²SCAN+rVV10. Those weren't sought systematically beside the guest, so the guest's barrier may be too high, and its values don't compare with that vacancy's."]}, "run_times": ["r²SCAN+rVV10 stresses of the perfect crystal, for its lattice, in the DFT code (8 atoms): 113 s on 16 vCPUs (AMD EPYC).", "search for forms and paths on the learned potential PET-MAD (213 atoms): 10,438 s on 16 vCPUs (Intel Xeon).", "r²SCAN+rVV10 relaxations of forms, paths and saddles in the DFT code, 10 runs (213 atoms): 9 to 226 s each on one H100.", "force constants on the learned potential PET-MAD, from which DFT's optimiser starts, 6 runs (213 atoms): 127 to 881 s each on 8 vCPUs (AMD EPYC, Intel Xeon).", "search for forms and paths on the learned potential PET-MAD, 11 runs (95 to 213 atoms): 3 to 1,498 s each on 8 vCPUs (AMD EPYC, Intel Xeon).", "r²SCAN+rVV10 single point, with a search for lower electronic states, in the DFT code, 8 runs (213 to 214 atoms): 43 to 46 s each on one H100.", "rev-vdW-DF2 stresses of the perfect crystal, for its lattice, in the DFT code (8 atoms): 86 s on 16 vCPUs (AMD EPYC).", "rev-vdW-DF2 single point, with a search for lower electronic states, in the DFT code, 2 runs (213 atoms): 23 to 25 s each on one H100.", "RPBE+D4 stresses of the perfect crystal, for its lattice, in the DFT code (8 atoms): 76 s on 16 vCPUs (AMD EPYC).", "RPBE+D4 single point, with a search for lower electronic states, in the DFT code, 2 runs (213 atoms): 24 s each on one H100.", "rev-vdW-DF2 single point, with a search for lower electronic states, in the DFT code (214 atoms): 29 s on one H200.", "RPBE+D4 single point, with a search for lower electronic states, in the DFT code (214 atoms): 21 s on one H200.", "r²SCAN+rVV10 relaxations of forms, paths and saddles in the DFT code, 8 runs (95 atoms): 242 to 609 s each on 8 vCPUs (AMD EPYC 9755).", "r²SCAN+rVV10 single point, with a search for lower electronic states, in the DFT code, 8 runs (95 to 96 atoms): 473 to 653 s each on 8 vCPUs (AMD EPYC, AMD EPYC 9755).", "rev-vdW-DF2 single point, with a search for lower electronic states, in the DFT code, 3 runs (95 to 96 atoms): 290 to 319 s each on 8 vCPUs (AMD EPYC, AMD EPYC 9755).", "RPBE+D4 single point, with a search for lower electronic states, in the DFT code, 3 runs (95 to 96 atoms): 249 to 301 s each on 8 vCPUs (AMD EPYC, AMD EPYC 9755)."]}